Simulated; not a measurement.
{"formula": "HoPt2", "space_group": "Fd-3m", "property": "plasma frequency and Fermi velocity", "method": {"name": "r²SCAN", "program": "Our DFT code and BoltzTraP2 26.3.1", "known_error": "In our tests on 28 metals, its plasma frequencies missed the measured ones by 13% in the median and were mostly too high, most of all in the magnets Fe and FeSn, at 1.7 and 2.6 times the measured."}, "notes": ["BoltzTraP2 interpolated the bands from 72 irreducible k-points. The sums over the Fermi surface are at 300 K, without spin–orbit coupling. The plasma frequency is Drude's, unscreened. All electrons are taken to have one mean free path λ, which isn't calculated. Correlations that make electrons heavier are left out.", "The remaining notes are on the crystal's structure and ground state.", "A real form can lie above another if it is made at high pressure or temperature. DFT can also misrank two forms, as r²SCAN puts rutile above anatase, and hcp Co above bcc.", "Ho is calculated as trivalent, with its 4f electrons held in the core, so their moment and levels are left out. Its PAW file is pslibrary's, regenerated with an added f projector that was set by agreement with VASP.", "The ground state's values with spin–orbit coupling are our DFT code's without it, plus the changes that VASP finds in r²SCAN, since our DFT code can't add it with our PAW files that hold 4f electrons in the core."], "structure": {"origin_choice": 2, "cell": {"a": 7.614}, "sites": [["Ho", "8a", 0.125, 0.125, 0.125], ["Pt", "16d", 0.5, 0.5, 0.5]], "relaxed_in": "r²SCAN", "starting_structure": "a measured one from the Crystallography Open Database"}, "values": {"plasma_frequency_eV": 3.93, "rms_fermi_velocity_1e5_m_per_s": 4.88, "resistivity_times_mean_free_path_1e-16_ohm_m2": 16.4}, "ground_state": {"method": "r²SCAN", "program": "our DFT code", "energy_above_hull_meV_per_atom": 61, "magnetic_order_without_4f_moments": "none"}, "notes_on_the_results": {"notes": ["On their own k-mesh, these sums have 0.46 states per eV and atom at the Fermi level.", "The remaining notes are on the crystal's structure and ground state.", "The crystal lies 61 meV per atom above another structure of this formula, one built by analogy in space group Cmcm."]}, "run_times": {"this_property": ["Our DFT code, r²SCAN single point with band energies, 3 runs (6 atoms, 432 k-points): from 9 s (bands at 35 k-points) to 20 s (bands at 320 k-points) on 4 vCPUs (AMD EPYC), summing to 39 s.", "BoltzTraP2, band interpolation and Boltzmann transport, 2 runs (6 atoms, 4 bands): 5 s (35 irreducible k-points) and 5 s (72 irreducible k-points) on 4 vCPUs (Intel Xeon).", "Together these used 3.3 vCPU-minutes."]}}